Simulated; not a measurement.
{"property": "binding of a point defect to a dislocation", "host": "SiC", "host_structure": "4H", "dislocation": "basal 30° Shockley partial", "burgers_vector": "1/3⟨1-100⟩, 1.78 Å long", "line": "⟨11-20⟩", "glide_plane": "(0001)", "core": "Si core", "form": "glide set, with its core atoms paired along the line", "defect": "Ta in place of Si", "series": ["Substitutes for Si, and its vacancy, at the basal 30° Shockley partial (Si core) in 4H-SiC, by defect", "Ta in place of Si at the dislocations of 4H-SiC, by dislocation"], "definition": "The defect's energy in the perfect crystal less that at its best place found at the core, each over the same cell without it, so that a positive value means attraction. The defect is defined by the atoms added and removed, and may take any shape. The main value has the Fermi level at the middle of each method's own gap, and on each side the charge that HSE06 makes stable there, among those found. The cores' own bands keep their filling.", "cell": "A periodic cell of 896 atoms, 12.3 Å long along the line, has two straight dislocations of opposite sign, joined by a ribbon of single Shockley stacking fault. Each lies 17 Å from the nearest other, and the cell was strained to cancel its mean stress, except along the line. The two cores are chemically unlike. One dislocation takes the defect.", "method": "Plane-wave PAW DFT in our DFT code, at 0 K, with no vibrations or spin–orbit coupling. Every run has a cutoff of 330 eV (the middle of its fade, and below the program's default for many elements) and Gaussian smearing of 0.01 eV. r²SCAN relaxed the structures, at its own lattice. The values in HSE06 and a dielectric-dependent r²SCAN hybrid (15.1% exact exchange, which is 1/ε∞ in r²SCAN) are single points on those. Each supercell's energy follows our DFT code's search for lower electronic states, magnetic ones included. The reference is a perfect supercell of 896 atoms with the same length along the line. Forces are under 0.02 eV/Å, at the k-point (¼, ¼, ¼). Charged cells have Kumagai and Oba's correction, with r²SCAN's static permittivity (a mean of 10.0), and the two cells are aligned by the potential at the atoms farthest from the cores. A charge counts only where our own test finds its carriers bound to the defect, and not spread through the cell or along a core. A carrier that only a hybrid's own relaxation would trap is missed.", "search": "At the core the learned potential PET-MAD made 62 relaxations, from unlike sites and from random leaps. At each charge of the main search another learned potential relaxed 40 starts. DFT relaxed 14 structures: the lowest of those and some sites picked for their strain or bonding, and at other charges its own lowest and some with a bond opened. The perfect crystal was searched likewise, with 6 in DFT.", "known_errors": "This kind of calculation missed its small check against measurements. In Si, r²SCAN binds neutral O 44% and neutral B 90% more strongly than measured, and neutral Au 53% more weakly, though measurements average over sites. A weaker check of sites, mostly against images of nitride alloys, passed with 9 of 10: in eight cases in GaN, AlN and diamond (four from one experiment) r²SCAN puts the solute on the observed side of the core, as its size alone would, and in GaN it picks the dislocation that gathers more Al, but not the one that gathers more Mg. Binding energies in other hosts, and the charge levels, are unchecked. In 15 repeats, a cell with 1.8 times the atoms changed r²SCAN's binding by 0.025 eV (3%) on average, and by up to 0.08 eV (20%) for a charged dopant in GaAs. In 5, a longer line changed it by 0.016 eV (1%) on average. In 29 random cases, two searches from different seeds, one twice as wide and neither with exchanges of atoms, gave main values within 0.05 eV in 25. For a vacancy and an interstitial in SiC they differed by 0.6 and 0.7 eV (19 and 66%). In 6 cases the energy at some charge differed by over 0.1 eV, so the other charges and the levels are less sure. On 67 bindings in 14 semiconductors, r²SCAN in VASP differed by 0.024 eV (2%) on average, and at most by 0.18 eV (43%), for Cu in InP. That leaves out five in which VASP ended in another spin state, and those in which it gave no value. In 58 tests of r²SCAN, PBEsol and RPBE on small cells, these settings gave forces within 0.5% of those at 600 eV with the default cores.", "charge": {"at_the_core": 1, "in_the_perfect_crystal": 1}, "binding_energy_eV": {"r²SCAN": 0.74, "HSE06": 0.75, "dielectric-dependent r²SCAN hybrid": 0.76}, "agreement": "All find attraction. They span 0.02 eV, or 3% of their mean size.", "by_charge": {"+1": {"r²SCAN at the core": "4 C at 2.00–2.10 Å, 0.0 μB", "r²SCAN in the perfect crystal": "4 C at 2.02–2.03 Å, 0.0 μB", "binding_eV": {"r²SCAN": 0.74, "HSE06": 0.75}}, "0": {"r²SCAN at the core": "4 C at 2.07–2.10 Å, 1.0 μB", "r²SCAN in the perfect crystal": "4 C at 2.03–2.11 Å, 1.0 μB", "binding_eV": {"r²SCAN": 1.15, "HSE06": 1.15}}, "−1": {"r²SCAN at the core": "4 C at 2.08–2.13 Å, 2.0 μB, but not stable while the clean core is neutral, so the core itself may hold these carriers", "r²SCAN in the perfect crystal": "4 C at 2.07–2.19 Å, 2.0 μB, and metastable, as freeing carriers to a band gains 0.10 eV"}}, "charge_levels": {"about": "Transitions between the charges that count, in eV above the perfect crystal's valence edge, so with no shallow, hydrogen-like ones. HSE06 has only the charges that r²SCAN makes stable in or near its gap, at the core or in the crystal. The core's are given only within the window in which the clean core stays neutral, as judged by the clean array's bands and by opening a bond to trap two carriers.", "r²SCAN": {"crystal's_gap": 2.61, "in_the_perfect_crystal": {"+1/0": 2.18}, "window": [0.44, 2.44], "at_the_core": {"+1/0": 1.76}, "binding_eV_with_the_Fermi_level_at_the_window's_ends": [0.74, 1.15]}, "HSE06": {"crystal's_gap": 3.14, "in_the_perfect_crystal": {"+1/0": 2.51, "0/−1": 3.13}, "window": [0.72, 2.96], "at_the_core": {"+1/0": 2.11}, "binding_eV_with_the_Fermi_level_at_the_window's_ends": [0.75, 1.15]}}, "by_place": {"about": "r²SCAN's binding at each unlike place that it relaxed, with the charge 0 there and in the perfect crystal. The crystal has hexagonal and cubic sites, and the reference is the lower, so a place of the other sort includes their difference.", "columns": ["x from the core's middle (Å)", "y", "the clean site's volume (% over the crystal's)", "nearest atoms", "binding (eV)"], "rows": [[1.4, -2.4, 4.3, "4 C at 2.07–2.10 Å", 1.15], [1.4, -2.4, 3.8, "4 C at 2.06–2.11 Å", 1.05], [-1.3, -2.3, 2.4, "4 C at 2.01–2.14 Å", 0.95], [-1.3, -2.3, 3.3, "4 C at 2.03–2.13 Å", 0.89], [11.6, 7.6, -0.7, "4 C at 2.03–2.11 Å", 0.08, "between the dislocations"], [0.8, 2.7, -4.7, "4 C at 2.01–2.08 Å", 0.01], [0.1, 0.4, 11.6, "3 C at 2.00–2.04 Å", 0.0]]}, "structures_in_r²SCAN": {"about": "Of the main states. Atoms are given in Å from the guest, with z along the line, and at the core y normal to (0001). The crystal's nearest neighbours are 1.89 Å apart. A Löwdin charge depends on its basis, and suits only a comparison of the two places.", "clean_core": {"period_ang": 6.16, "in_6.16_ang_of_line": {"rings_of_3_4_5_or_7_atoms": {"5": 3}, "atoms_without_their_four_usual_neighbours": {"Si bonded to 3 C and 1 Si": 2}}, "shortest_and_longest_bonds_ang": {"Si–C": [1.83, 1.99], "Si–Si": [2.36, 2.36]}, "least_and_greatest_bond_angle_deg": [91, 124]}, "at_the_core": {"ang_from_the_core's_middle": 2.6, "side": "away from the extra half-plane (stretched)", "clean_site's_Voronoi_volume_percent_over_the_crystal's": 3.3, "clean_site's_neighbours": {"C": 4}, "electron's_potential_energy_at_the_clean_site_over_the_far_atoms'_eV": -0.16, "nearest_atoms": "4 C at 2.00–2.10 Å", "ang_off_its_site": 0.09, "host_atoms_that_moved_over_0.3_bonds": 0, "Lowdin_charge_e": 1.26, "moment_added_to_the_cell_muB": 0.0, "charge_correction_eV": 0.08, "atoms": ["Ta 0.00 0.00 0.00", "C 1.00 -0.61 -1.62", "C -0.22 1.98 -0.44", "C -1.92 -0.69 -0.14", "C 1.08 -0.67 1.67", "Si -1.15 2.52 1.13", "Si -0.01 -0.02 3.04", "Si 0.96 -2.56 -1.47", "Si 2.87 -0.02 -1.20", "Si -2.78 -0.04 1.41", "C 0.04 -3.14 0.09", "Si -1.79 -2.59 -0.01", "Si -0.06 0.01 -3.21", "Si 0.99 -2.57 1.66", "C -0.28 1.83 2.65", "Si 1.41 2.71 -1.06", "Si -2.79 -0.04 -1.72"]}, "in_the_perfect_crystal": {"nearest_atoms": "4 C at 2.02–2.03 Å", "ang_off_its_site": 0.06, "host_atoms_that_moved_over_0.3_bonds": 0, "Lowdin_charge_e": 1.27, "moment_added_to_the_cell_muB": 0.0, "charge_correction_eV": 0.08, "atoms": ["Ta 0.00 0.00 0.00", "C 0.97 -0.61 1.66", "C 0.97 -0.61 -1.66", "C -1.92 -0.61 0.00", "C 0.00 2.03 0.00", "C 0.00 -3.05 0.00", "Si 0.91 -2.50 1.57", "Si 0.91 -2.50 -1.57", "Si -1.82 -2.50 0.00", "Si 0.00 0.07 3.13", "Si 0.00 0.07 -3.13", "Si -2.71 0.07 1.57", "Si -2.71 0.07 -1.57", "Si 2.72 0.07 -1.56", "Si 2.72 0.07 1.56", "Si -0.90 2.60 1.56", "Si -0.90 2.60 -1.56", "Si 1.81 2.60 0.00"]}}, "run_times": ["r²SCAN relaxation of the host alone in the dipole's cell, with a search for lower electronic states, in our DFT code (896 atoms): 552 s on 32 vCPUs (AMD EPYC).", "a search of a defect's sites and shapes, with the learned potential PET-MAD, 2 runs (896 atoms): 240 to 259 s each on 16 vCPUs (AMD EPYC).", "r²SCAN relaxation of the defect in the dipole's cell, with a search for lower electronic states, in our DFT code, 13 runs (896 atoms): 43 to 233 s each on one H100.", "relaxations with a learned potential, and not DFT, 6 runs (896 atoms): 7 to 12 s each on one shared H100.", "r²SCAN relaxation of the defect in the dipole's cell, with a search for lower electronic states, in our DFT code (896 atoms): 9,430 s on 32 vCPUs (Intel Xeon).", "HSE06 single point of the defect in the dipole's cell, with a search for lower electronic states, in our DFT code, 3 runs (896 atoms): 92 to 174 s each on one H100.", "HSE06 single point of the host alone in the dipole's cell, with a search for lower electronic states, in our DFT code (896 atoms): 57 s on one H200.", "r²SCAN relaxation of carriers that the clean core traps, in the dipole's cell, with a search for lower electronic states, in our DFT code, 2 runs (896 atoms): 548 to 551 s each on 32 vCPUs (AMD EPYC).", "HSE06 single point of carriers that the clean core traps, in the dipole's cell, with a search for lower electronic states, in our DFT code (896 atoms): 56 s on one H200.", "dielectric-dependent r²SCAN hybrid single point of the defect in the dipole's cell, with a search for lower electronic states, in our DFT code (896 atoms): 121 s on one H100.", "dielectric-dependent r²SCAN hybrid single point of the host alone in the dipole's cell, with a search for lower electronic states, in our DFT code (896 atoms): 78 s on one H200.", "r²SCAN relaxation of the host alone in the perfect supercell, with a search for lower electronic states, in our DFT code (896 atoms): 455 s on 32 vCPUs (AMD EPYC).", "r²SCAN relaxation of the defect in the perfect supercell, with a search for lower electronic states, in our DFT code, 6 runs (896 atoms): 40 to 279 s each on one H100.", "HSE06 single point of the defect in the perfect supercell, with a search for lower electronic states, in our DFT code, 3 runs (896 atoms): 68 to 144 s each on one H100.", "HSE06 single point of the host alone in the perfect supercell, with a search for lower electronic states, in our DFT code (896 atoms): 61 s on one H200.", "dielectric-dependent r²SCAN hybrid single point of the defect in the perfect supercell, with a search for lower electronic states, in our DFT code (896 atoms): 91 s on one H100.", "dielectric-dependent r²SCAN hybrid single point of the host alone in the perfect supercell, with a search for lower electronic states, in our DFT code (896 atoms): 88 s on one H100."]}